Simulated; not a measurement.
{"material": "amorphous SiO₂/largely crystalline HfO₂ with an oxide layer of 75% Ca and 25% Sn", "family": "dipole layers between amorphous silica and largely crystalline hafnia", "design": {"dopant": "Sn", "codopant": "Ca", "share": 75}, "added_cations_1e14_per_cm2": {"Ca": 5.44, "Sn": 1.81}, "method": "Learned potentials made this structure. NEP89 quenched the two films, and PET-MAD relaxed them, and then, with every mass set to 25 u, melted the middle of the stack at 5000 K, held it at 3200 K for 4.5 ps, cooled it to 1400 K in 9 ps and then to 100 K, and relaxed it. r²SCAN at 500 eV (PAW, Γ point, dipole correction) then relaxed it for up to 12 steps, towards 0.12 eV/Å. Atoms tagged 0 stayed where the potentials put them, and those tagged 2 moved as one body. The undoped stacks' and crystalline oxides' values were calculated beforehand in the DFT code, with the same PAW files. A threshold shift is the vacuum step of a blank, which is the same stack with a layer of HfO₂, less this stack's.", "check_against_measurements": "This method missed its check: for six elements, differences between mean shifts were 0.32 V off, where 0.25 was allowed and predicting no change gives 0.44. That supports a large change's direction, and not its size. The other quantities are unchecked. No measured shift was compared for Ca. No measured shift was compared for Sn.", "limits": "There is no silicon channel, gate metal or fixed charge, and the layer was put at the interface by hand. The potentials have no explicit long-range electrostatics. PET-MAD's energies favour large dipoles more than r²SCAN's do, so it probably exaggerates differences between layers. The slab's free faces can set its gap. The melt's height is fixed by an assumed volume for each oxide, which the added thickness mostly repeats.", "note": "This is one small glass. Its step scatters from glass to glass by 0.6 to 1.2 V, depending on the layer, so only the mean of many is a prediction. A state's shares are as the DFT code divides it among the atoms, and another division would give other shares.", "zero_of_the_shifts": "The blank only adds HfO₂ to HfO₂, which should shift nothing, yet its vacuum step lies 0.26 ± 0.05 V from that of the stack with no layer, for an unknown cause. So the zero of these shifts is unsure by about that much, and those from the blank were mostly more negative than the measured ones.", "threshold_shift_of_all_cells_V": {"mean": -0.666, "standard_error": 0.08, "cells": 123, "mean_from_the_stack_with_no_layer": -0.394}, "r2SCAN": {"vacuum_step_hafnia_less_silica_eV": -0.386, "slab_gap_eV": 3.309, "highest_filled_state_shares": {"O": 0.95, "Si": 0.0, "Hf": 0.05, "Ca": 0.0, "Sn": 0.0}, "lowest_empty_state_shares": {"O": 0.59, "Si": 0.01, "Hf": 0.08, "Ca": 0.05, "Sn": 0.26}, "threshold_shift_V": -1.107, "largest_force_left_eV_per_angstrom": 0.409, "dopants": {"Ca": {"effective_coordination_number": 4.66, "oxygen_bond_angstrom": 2.35, "share_of_its_oxygens_on_Si": 0.73, "share_of_its_oxygens_on_Hf": 0.23}, "Sn": {"effective_coordination_number": 4.72, "oxygen_bond_angstrom": 2.0, "share_of_its_oxygens_on_Si": 0.44, "share_of_its_oxygens_on_Hf": 0.44}}, "Si_O_Si_bridges": 41, "oxygens_on_one_Si": 14, "O_O_bonds": 0}, "HSE06_on_that_structure": {"vacuum_step_hafnia_less_silica_eV": -0.417, "slab_gap_eV": 4.349}, "structure_from_the_learned_potentials": {"cell_angstrom": [10.5, 10.5, 29.0], "elements": "O Si Si O O Si Si O O Si O O Si O O O O O Si O O O O O O O O O Si O O Si O O O Si Si O O O Si O O O Si O O Si O O Si Si Si O Si O O O O Si O O Si Si Si O Si Si O O O O Hf Hf O Hf Hf O O O Hf Hf O O O O O O O O O O Hf O O O Hf Hf Hf O O O O O O Hf O Hf O O O O O O O O O Hf Hf Hf O O O Hf O O O Hf O O Hf Hf Hf O O Hf O O Hf O O Hf O Hf O O Ca Ca Ca Ca O O O O O Ca O O Ca Sn Sn O", "tags": "100010111110100100110000101010101110111100001000010111000110101000100110121112112212122212122221121221112221121211222221211111121211212222111122111111111111111111", "positions_angstrom": [[10.255, 10.364, 10.215], [2.773, 7.508, 6.173], [5.548, 6.995, 6.978], [3.584, 1.217, 7.918], [2.62, 3.505, 12.511], [3.217, 6.475, 8.684], [10.272, 5.206, 10.744], [7.946, 6.682, 16.983], [3.192, 0.115, 10.231], [5.046, 9.381, 12.942], [6.144, 4.368, 10.73], [2.497, 7.604, 7.773], [8.481, 6.246, 15.48], [8.548, 8.969, 6.016], [0.393, 4.509, 6.752], [8.165, 9.962, 14.464], [6.854, 7.806, 7.49], [10.115, 5.268, 9.115], [3.536, 1.511, 9.486], [2.688, 7.37, 16.472], [9.142, 8.653, 8.586], [6.147, 5.694, 6.216], [2.276, 0.732, 5.786], [8.913, 0.657, 7.553], [0.331, 3.653, 11.151], [10.33, 0.14, 5.408], [0.827, 6.254, 11.45], [8.212, 4.478, 7.459], [8.951, 8.799, 13.674], [4.796, 1.503, 5.636], [7.574, 2.612, 9.372], [2.027, 4.667, 6.706], [3.006, 6.835, 10.237], [8.657, 8.925, 12.001], [4.973, 2.152, 9.998], [0.05, 9.358, 9.006], [6.045, 3.346, 9.533], [5.469, 8.212, 11.965], [6.042, 0.21, 12.935], [1.527, 1.164, 11.965], [6.69, 4.342, 6.916], [7.545, 0.778, 5.292], [4.416, 7.71, 6.021], [2.776, 3.269, 6.296], [8.87, 10.361, 11.16], [5.593, 3.934, 8.059], [2.401, 5.958, 5.738], [9.656, 5.201, 7.568], [9.346, 6.672, 6.957], [9.02, 1.044, 12.195], [8.824, 0.057, 6.021], [1.723, 2.757, 11.427], [2.468, 10.33, 11.681], [0.79, 8.055, 9.584], [1.202, 10.078, 6.113], [2.55, 5.073, 8.194], [4.798, 6.534, 8.338], [8.838, 5.371, 11.396], [2.41, 2.585, 9.945], [6.364, 1.635, 6.049], [4.944, 1.963, 14.708], [6.475, 1.238, 7.631], [7.94, 3.463, 14.418], [3.366, 1.736, 6.403], [7.773, 1.135, 8.615], [0.888, 9.844, 7.704], [1.641, 7.522, 10.813], [8.456, 7.984, 7.281], [6.737, 3.186, 5.804], [1.862, 8.82, 11.741], [7.767, 0.156, 9.926], [1.851, 8.677, 5.52], [2.778, 0.586, 18.567], [4.613, 2.205, 23.282], [1.709, 2.539, 15.184], [9.89, 5.6, 17.993], [1.08, 8.549, 19.661], [2.862, 1.056, 23.706], [10.078, 4.836, 19.918], [6.076, 2.116, 19.627], [2.859, 10.122, 22.179], [6.365, 10.121, 22.177], [2.907, 7.364, 19.443], [4.612, 3.458, 21.7], [1.286, 4.78, 17.866], [6.364, 8.748, 23.647], [9.862, 8.747, 23.658], [8.123, 8.71, 21.695], [3.632, 10.278, 12.78], [2.86, 6.309, 23.707], [6.364, 7.122, 19.745], [4.612, 0.733, 21.891], [9.86, 4.867, 22.183], [8.112, 5.986, 21.887], [6.363, 1.056, 23.705], [4.388, 9.72, 18.208], [7.969, 3.02, 19.598], [4.612, 7.455, 23.279], [6.447, 5.854, 18.307], [1.104, 8.709, 21.695], [8.114, 3.46, 21.698], [9.865, 2.304, 19.703], [8.015, 1.244, 18.337], [9.958, 0.107, 16.501], [1.111, 0.737, 21.89], [2.859, 4.869, 22.185], [4.611, 5.983, 21.892], [2.991, 6.039, 17.992], [6.31, 4.546, 20.003], [6.364, 3.497, 23.653], [2.796, 9.844, 20.154], [8.114, 0.736, 21.887], [1.211, 1.856, 18.088], [10.037, 9.877, 19.987], [1.111, 3.458, 21.703], [2.858, 8.749, 23.647], [6.362, 6.308, 23.706], [8.114, 2.203, 23.281], [6.362, 4.87, 22.182], [4.49, 3.39, 19.56], [4.613, 8.708, 21.695], [4.624, 4.764, 17.978], [4.271, 1.862, 17.686], [6.126, 0.554, 18.348], [8.1, 4.432, 18.167], [2.861, 4.691, 19.978], [6.011, 10.278, 16.441], [8.114, 7.455, 23.278], [0.104, 7.357, 18.376], [9.858, 3.495, 23.657], [1.154, 3.366, 19.559], [4.265, 8.763, 16.32], [1.109, 7.456, 23.28], [6.186, 9.894, 19.955], [9.859, 6.304, 23.708], [9.862, 10.117, 22.181], [9.862, 1.052, 23.708], [1.11, 5.984, 21.892], [4.826, 8.343, 19.67], [2.913, 10.337, 16.191], [1.288, 9.765, 18.13], [10.025, 0.638, 18.34], [2.862, 3.498, 23.658], [1.111, 2.202, 23.285], [7.609, 4.928, 15.083], [2.901, 2.134, 19.912], [6.847, 6.507, 11.607], [0.718, 8.733, 16.147], [4.9, 2.642, 12.522], [10.039, 1.037, 14.465], [10.033, 5.82, 15.828], [8.375, 7.311, 14.219], [4.902, 8.789, 14.476], [4.981, 7.263, 17.622], [7.801, 2.157, 15.405], [8.447, 3.106, 11.6], [9.482, 3.4, 13.887], [10.483, 9.015, 14.05], [0.952, 4.35, 14.202], [3.344, 1.733, 15.764], [6.625, 0.673, 14.781], [6.911, 3.274, 13.196]]}, "structure_after_r2SCAN": {"cell_angstrom": [10.5, 10.5, 29.0], "elements": "O Si Si O O Si Si O O Si O O Si O O O O O Si O O O O O O O O O Si O O Si O O O Si Si O O O Si O O O Si O O Si O O Si Si Si O Si O O O O Si O O Si Si Si O Si Si O O O O Hf Hf O Hf Hf O O O Hf Hf O O O O O O O O O O Hf O O O Hf Hf Hf O O O O O O Hf O Hf O O O O O O O O O Hf Hf Hf O O O Hf O O O Hf O O Hf Hf Hf O O Hf O O Hf O O Hf O Hf O O Ca Ca Ca Ca O O O O O Ca O O Ca Sn Sn O", "tags": "100010111110100100110000101010101110111100001000010111000110101000100110121112112212122212122221121221112221121211222221211111121211212222111122111111111111111111", "positions_angstrom": [[10.283, 10.43, 10.169], [2.773, 7.508, 6.173], [5.548, 6.995, 6.978], [3.584, 1.217, 7.918], [2.682, 3.601, 12.34], [3.217, 6.475, 8.684], [10.294, 5.25, 10.737], [8.041, 7.391, 16.939], [3.176, 0.12, 10.248], [5.168, 9.693, 12.955], [6.148, 4.295, 10.738], [2.497, 7.604, 7.773], [8.588, 6.703, 15.568], [8.548, 8.969, 6.016], [0.393, 4.509, 6.752], [8.134, 10.263, 14.44], [6.854, 7.806, 7.49], [10.115, 5.268, 9.115], [3.496, 1.511, 9.483], [2.826, 8.223, 16.563], [9.142, 8.653, 8.586], [6.147, 5.694, 6.216], [2.276, 0.732, 5.786], [8.913, 0.657, 7.553], [0.308, 3.694, 11.131], [10.33, 0.14, 5.408], [0.858, 6.283, 11.484], [8.212, 4.478, 7.459], [8.99, 9.109, 13.702], [4.796, 1.503, 5.636], [7.567, 2.613, 9.358], [2.027, 4.667, 6.706], [3.009, 6.862, 10.236], [8.748, 9.161, 12.045], [4.922, 2.166, 9.979], [0.05, 9.358, 9.006], [6.026, 3.31, 9.509], [5.607, 8.328, 12.292], [6.053, 0.59, 12.731], [1.54, 1.225, 11.988], [6.69, 4.342, 6.916], [7.545, 0.778, 5.292], [4.416, 7.71, 6.021], [2.776, 3.269, 6.296], [8.915, 10.526, 11.13], [5.593, 3.934, 8.059], [2.401, 5.958, 5.738], [9.656, 5.201, 7.568], [9.346, 6.672, 6.957], [9.034, 1.295, 12.072], [8.824, 0.057, 6.021], [1.709, 2.801, 11.379], [2.471, 10.379, 11.713], [0.788, 8.067, 9.606], [1.202, 10.078, 6.113], [2.55, 5.073, 8.194], [4.798, 6.534, 8.338], [8.865, 5.508, 11.362], [2.317, 2.551, 9.871], [6.364, 1.635, 6.049], [5.056, 2.368, 14.555], [6.475, 1.238, 7.631], [7.981, 3.99, 14.401], [3.366, 1.736, 6.403], [7.773, 1.135, 8.615], [0.888, 9.844, 7.704], [1.657, 7.56, 10.831], [8.456, 7.984, 7.281], [6.737, 3.186, 5.804], [1.858, 8.858, 11.766], [7.776, 0.168, 9.917], [1.851, 8.677, 5.52], [2.946, 1.422, 18.593], [4.784, 3.086, 23.336], [2.331, 3.915, 15.41], [10.091, 6.415, 18.089], [1.243, 9.416, 19.712], [3.033, 1.938, 23.76], [10.278, 5.696, 20.001], [6.265, 2.945, 19.703], [3.031, 11.003, 22.232], [6.536, 11.002, 22.231], [3.068, 8.23, 19.49], [4.783, 4.339, 21.754], [1.468, 5.626, 17.971], [6.536, 9.629, 23.701], [10.034, 9.628, 23.712], [8.294, 9.591, 21.749], [3.636, 10.299, 12.8], [3.031, 7.19, 23.761], [6.563, 7.975, 19.776], [4.784, 1.614, 21.945], [10.031, 5.748, 22.237], [8.283, 6.867, 21.941], [6.534, 1.937, 23.759], [4.525, 10.529, 18.29], [8.144, 3.851, 19.681], [4.783, 8.336, 23.332], [6.608, 6.67, 18.369], [1.275, 9.59, 21.749], [8.286, 4.341, 21.752], [10.046, 3.154, 19.739], [8.197, 2.115, 18.351], [10.105, 0.907, 16.495], [1.282, 1.618, 21.943], [3.03, 5.75, 22.239], [4.782, 6.864, 21.946], [3.172, 6.86, 18.079], [6.48, 5.394, 20.067], [6.535, 4.378, 23.707], [2.924, 10.73, 20.201], [8.286, 1.617, 21.94], [1.379, 2.7, 18.121], [10.22, 10.76, 20.016], [1.282, 4.339, 21.756], [3.029, 9.63, 23.7], [6.533, 7.189, 23.759], [8.286, 3.084, 23.334], [6.533, 5.751, 22.236], [4.69, 4.234, 19.638], [4.784, 9.589, 21.749], [4.807, 5.58, 18.039], [4.546, 2.664, 17.738], [6.326, 1.39, 18.399], [8.296, 5.275, 18.285], [3.058, 5.554, 20.033], [6.2, 10.971, 16.57], [8.285, 8.336, 23.332], [0.24, 8.212, 18.409], [10.029, 4.376, 23.71], [1.338, 4.206, 19.618], [4.389, 9.569, 16.458], [1.28, 8.338, 23.333], [6.352, 10.74, 20.005], [10.03, 7.185, 23.761], [10.034, 10.998, 22.234], [10.033, 1.933, 23.762], [1.281, 6.865, 21.945], [5.013, 9.175, 19.751], [3.106, 11.23, 16.25], [1.451, 10.603, 18.152], [10.202, 1.49, 18.35], [3.033, 4.379, 23.712], [1.282, 3.084, 23.338], [7.777, 5.311, 15.339], [3.086, 2.989, 19.924], [6.947, 6.47, 12.1], [0.835, 9.494, 16.235], [4.929, 3.116, 12.438], [9.816, 1.429, 14.368], [10.155, 6.368, 15.901], [8.435, 7.589, 14.172], [5.231, 9.585, 14.628], [5.122, 8.07, 17.697], [7.765, 2.507, 15.05], [8.322, 3.332, 11.584], [9.525, 3.862, 13.872], [10.489, 9.413, 14.145], [0.928, 5.017, 14.201], [3.646, 2.618, 15.86], [6.546, 0.937, 14.681], [6.934, 4.217, 13.195]]}, "run_times": ["melt and quench of 2 cells with the learned potential PET-MAD, 64 runs (162 atoms): 1,901 to 6,134 s each on 4 vCPUs (AMD EPYC, Intel Xeon).", "r²SCAN relaxation, 128 runs (162 atoms): 123 to 1,045 s each on 16 vCPUs (AMD EPYC, Intel Xeon).", "HSE06 single point, 4 runs (162 atoms): 644 to 1,051 s each on 16 vCPUs (Intel Xeon)."]}